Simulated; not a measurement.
{"formula": "BaC2O4", "space_group": "P-1", "property": "surface energy and band edges", "of": {"face": "(-1 1 2)", "termination": "2 O (out of BaO2), with Ba (out of BaO2) at 0.64 Å and O at 0.74 Å beneath it as cut"}, "method": {"name": "r²SCAN on a slab, with HSE06 for the band edges that are marked so", "program": "dft", "known_error": "In our tests on ten faces, ionisation energies were on average 0.4 eV off in HSE06 and 0.8 in r²SCAN, and up to 1.1 and 1.7 too low (MgO), and seven faces' affinities 0.3 and 0.4 eV off on average, and up to 0.9 and 1.2; the surface energy is untested."}, "notes": ["The band edges are the crystal's own, and leave out the face's states in the gap.", "The cut isn't flat, but goes round some atoms.", "The cut breaks 16.2 Ba–O (2.78 to 3.25 Å) bonds per nm², for the two new faces together.", "The slab is bare and stoichiometric. A learned potential (PET-OMat) chose its cut and starting positions, from which r²SCAN relaxed it, with its middle held. A reconstruction may have been missed.", "The remaining notes are on the crystal's structure and ground state.", "The gap in r²SCAN is typically 20 to 30% too narrow, by our tests."], "caution": "Some of these results are doubtful; see the notes after them.", "values": {"surface_energy_J_per_m2": 0.45, "ionisation_energy_eV": 6.88, "electron_affinity_eV": 3.31, "ionisation_energy_hse06_eV": 7.74, "electron_affinity_hse06_eV": 2.86, "gap_at_face_eV": 3.2, "filled_surface_states_above_valence_top_eV": 0.38, "tensile_surface_stress_averaged_over_directions_N_per_m": 0.7, "outer_atoms_move_out_from_slab_middle_A": {"O": {"least": -0.29, "greatest": -0.14}}}, "structure": {"cell": {"a": 4.553, "b": 5.121, "c": 8.802, "alpha": 79.41, "beta": 87.14, "gamma": 84.91}, "sites": [["Ba", "2i", 0.1461, 0.0074, 0.2533], ["C", "2i", 0.3659, 0.4993, 0.56], ["C", "2i", 0.3704, 0.6008, 0.0175], ["O", "2i", 0.2027, 0.7123, 0.5522], ["O", "2i", 0.2088, 0.5332, 0.1351], ["O", "2i", 0.3373, 0.2864, 0.6535], ["O", "2i", 0.3425, 0.8214, 0.9268]], "relaxed_in": "r²SCAN", "starting_structure": "a calculated one from the Alexandria database", "slab": {"atoms": 84, "thickness_A": 16.3, "surface_cell": {"a": 7.15, "b": 10.38, "gamma": 86.3}}}, "ground_state": {"method": "r²SCAN", "program": "dft", "energy_above_hull_meV_per_atom": 77, "magnetic_order": "none"}, "notes_on_the_results": {"notes": ["Relaxing moves O atoms by up to 1.8 Å, so the values are of a face that has rearranged, and may no longer end as it was cut."]}, "run_times": {"this_property": ["The learned potential PET-OMat, first guess at the structure, which DFT may not use (14 atoms): 45 s on 4 vCPUs (AMD EPYC).", "The learned potential PET-OMat, screening and relaxations of candidate slabs, 3 runs (at most 128 atoms): from 2.4 min (1 face) to 9.6 min (15 faces) on 16 vCPUs, summing to 15 min.", "r²SCAN relaxation in a fixed cell, 6 runs (cell with vacuum): from 22 s (42 atoms, 8 k-points, 9 steps) to 68 s (70 atoms, 8 k-points, 7 steps) on 16 vCPUs, summing to 4.3 min.", "r²SCAN single point, 8 runs (cell with vacuum): from 6 s (42 atoms, 6 k-points) to 45 s (70 atoms, 10 k-points) on 16 vCPUs, summing to 2.6 min.", "r²SCAN single point, 4 runs: from 14 s (14 atoms, 54 k-points) to 29 s (42 atoms, 3 k-points, cell with vacuum) on 4 vCPUs (Intel Xeon), summing to 77 s.", "r²SCAN single point with band energies, 3 runs (cell with vacuum): from 57 s (84 atoms, 6 k-points, bands at 17 k-points) to 1.8 min (70 atoms, 12 k-points, bands at 29 k-points) on 16 vCPUs, summing to 4.4 min.", "r²SCAN single point with band energies, 2 runs (14 atoms, 32 k-points, bands at 1 k-point): 10 s each on 4 vCPUs (Intel Xeon).", "HSE06 single point with band energies (14 atoms, 32 k-points, bands at 3 k-points): 34 s on 16 vCPUs (Intel Xeon).", "HSE06 single point, 3 runs (cell with vacuum): from 45 s (42 atoms, 6 k-points) to 98 s (56 atoms, 4 k-points) on 16 vCPUs, summing to 3.4 min.", "Together these used 8.2 vCPU-hours.", "These runs were for 3 cuts of its faces together."]}}